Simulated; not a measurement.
{"material": "WP₂ on AlN(10-10)", "family": "contacts to nitride semiconductors", "design": {"semiconductor": "AlN", "face": "(10-10)", "contact": "WP2"}, "name": "WP₂ on AlN(10-10)", "semiconductor": "AlN", "semiconductor_face": "(10-10)", "contact": "WP2", "contact_structure": "relaxed from COD 1537273", "contact_space_group": "Cmc2_1", "spin": "none, so any magnetic order is left out", "terminating_element": null, "segregated_element": null, "method": "Periodic cells of alternating semiconductor and contact, each with two interfaces and its own orientation of the contact, which takes the strain. The learned potential PET-MAD chose each cell's endings and arrangement. Our DFT code then relaxed all but the semiconductor's middle in r²SCAN (PAW, 480 eV). A barrier joins r²SCAN's Fermi level to the bulk's HSE06 band edges through the electrostatic potential in that middle, with spin–orbit coupling in the valence edge. It and the interface energy are means of the cell's two interfaces. The interface energy is against the bulk semiconductor and the strained contact, whose strain energy is the learned potential's, at the chemical potentials given, which are in the middle of any range that is left free, and against the pure element for any added atoms. That with no reservoir has each cell at the potentials that favour it least, of those that the two crystals allow. A relaxation has settled once its forces are under 0.12 eV/Å and the next step promises under 0.03 eV, or once they are under 0.35 eV/Å and two steps have gained under 0.03 eV.", "check_against_measurements": {"summary": "This method failed its comparison with measurements on such contacts. Against published electron barriers of 13 contacts on GaN and AlN, it was 1.16 eV off (root mean square), though studies of n-type and p-type layers differ by more than that among themselves. Within one study, the difference between two contacts was 1.00 eV off, which is worse than the 0.42 eV of predicting none. AlGaN₂, BN, most compounds and interface energies are unchecked. That comparison came before the search was made to favour stoichiometric faces, and a rerun of most of its cases was still worse than predicting none. The calculated gaps of GaN and AlN are 3.15 and 5.61 eV, against a measured 3.43 (Liu et al., MRS Proceedings) and 6.02 (Physical Review B 82, 075208, 2010). So these values are this method's, and aren't known to be a real contact's.", "properties": {}}, "notes": ["with one cell, the barrier is that of the arrangement found, and another search could give a different one", "every interface is clean and at 0 K; the search lets the outer 3 to 4 Å of each crystal mix, which for a reactive metal can take up most or all of the contact, as that may be only 11 Å thick", "the search is short and can miss the lowest arrangement, and the barriers have no image lowering or band bending", "the k-mesh is shifted to leave out the zone's centre, so states at a band's very edge aren't sampled; a negative barrier means that the Fermi level lies in the band, and its size is rough", "VASP supplied the band edges' small steps from the k-mesh to the true extrema, and the spin–orbit shift", "in choosing the cells, any more or less N than a stoichiometric face has was priced at whichever end of the semiconductor's range of chemical potentials favours it least"], "electron_barrier_eV": 2.03, "hole_barrier_eV": 3.58, "hse06_band_gap_eV": 5.61, "interface_energy_J_per_m2": 1.89, "interface_energy_with_no_reservoir_J_per_m2": 2.2, "values_are": "means over the cells", "cells_without_a_result": 0, "barrier_standard_error_eV": 0.27, "barrier_standard_error_is": "from the 0.27 eV by which such a contact's cells usually scatter", "chemical_potentials_against_the_elements_eV": {"Al": -1.63, "N": -1.63, "W": -0.61, "P": -0.3}, "cells": [{"contact_face": "(010)", "contact_strains_percent": [-0.3, -2.4], "area_angstrom2": 30.9, "formula": "Al36N36P20W8", "electron_barrier_eV": 2.03, "hole_barrier_eV": 3.58, "interface_energy_J_per_m2": 1.89, "k_mesh": [6, 6, 1], "largest_force_eV_per_angstrom": 0.069, "relaxation_settled": true, "thickest_mixed_layer_angstrom": 0.0, "contact_atoms": 28, "contact_atoms_over_3.6_angstrom_from_the_semiconductors": 20, "structure_from_the_learned_potential": {"lattice_angstrom": [[3.106, 4.974, 0.0], [-3.106, 4.974, 0.0], [-0.001, 0.021, 37.58]], "species": ["P", "P", "W", "W", "P", "P", "P", "P", "Al", "Al", "N", "N", "N", "N", "Al", "Al", "Al", "N", "Al", "N", "N", "N", "Al", "Al", "Al", "N", "Al", "N", "Al", "N", "Al", "N", "Al", "N", "Al", "N", "Al", "N", "Al", "N", "Al", "N", "Al", "N", "Al", "N", "Al", "N", "Al", "N", "Al", "N", "Al", "N", "Al", "N", "Al", "N", "Al", "N", "Al", "N", "Al", "N", "Al", "Al", "N", "N", "N", "Al", "N", "Al", "Al", "Al", "N", "N", "N", "N", "Al", "Al", "P", "P", "P", "P", "W", "W", "P", "P", "P", "P", "W", "W", "P", "P", "P", "P", "W", "W", "P", "P"], "cartesian_positions_angstrom": [[1.542, 6.068, -15.15], [-1.563, 6.11, -15.127], [-0.024, 3.042, -14.955], [0.006, 8.015, -14.954], [-1.564, 4.506, -13.682], [1.541, 4.449, -13.674], [-0.382, 2.115, -12.642], [0.368, 7.089, -12.639], [0.001, 5.034, -11.345], [0.002, 0.062, -11.346], [0.03, 8.071, -11.227], [-0.036, 3.096, -11.23], [-1.553, 5.575, -10.366], [1.552, 5.534, -10.317], [-1.555, 7.457, -10.32], [1.551, 7.436, -10.221], [-1.553, 4.997, -8.534], [1.552, 3.069, -8.548], [1.553, 4.966, -8.511], [-1.554, 3.095, -8.503], [-0.001, 0.598, -7.636], [-0.001, 5.572, -7.636], [-0.005, 7.465, -7.608], [0.003, 2.492, -7.608], [-0.001, 4.988, -5.821], [0.002, 3.09, -5.836], [0.001, 0.015, -5.821], [-0.002, 8.063, -5.836], [-1.553, 2.501, -4.931], [1.553, 5.576, -4.931], [1.553, 2.501, -4.931], [-1.553, 5.576, -4.931], [1.553, 4.988, -3.138], [1.553, 3.089, -3.138], [-1.553, 4.988, -3.138], [-1.553, 3.089, -3.138], [0.0, 2.501, -2.242], [0.0, 0.602, -2.242], [0.0, 7.475, -2.242], [0.0, 5.576, -2.242], [0.0, 0.014, -0.448], [0.0, 8.062, -0.448], [0.0, 4.988, -0.448], [0.0, 3.089, -0.448], [1.553, 2.501, 0.448], [-1.553, 5.576, 0.448], [-1.553, 2.501, 0.448], [1.553, 5.576, 0.448], [-1.553, 4.988, 2.242], [-1.553, 3.089, 2.242], [1.553, 4.988, 2.242], [1.553, 3.089, 2.242], [0.0, 7.475, 3.138], [0.0, 5.576, 3.138], [0.0, 2.501, 3.138], [0.0, 0.602, 3.138], [0.0, 4.988, 4.931], [0.0, 3.089, 4.931], [0.0, 0.014, 4.931], [0.0, 8.062, 4.931], [-1.552, 2.503, 5.821], [1.55, 5.577, 5.836], [1.552, 2.503, 5.821], [-1.551, 5.577, 5.836], [1.55, 4.98, 7.608], [-1.548, 4.981, 7.608], [1.555, 3.087, 7.635], [-1.552, 3.087, 7.635], [0.0, 0.611, 8.503], [0.002, 7.456, 8.511], [0.001, 5.559, 8.548], [0.002, 2.513, 8.534], [0.001, 9.926, 10.222], [0.001, 4.974, 10.321], [0.003, 8.024, 10.318], [0.004, 3.092, 10.365], [-1.586, 5.587, 11.228], [1.586, 5.589, 11.228], [1.556, 2.552, 11.347], [-1.548, 2.553, 11.347], [1.927, 4.613, 12.641], [-1.929, 4.611, 12.643], [-0.007, 6.944, 13.676], [-0.005, 2.031, 13.683], [1.563, 5.54, 14.953], [-1.574, 5.54, 14.955], [-0.006, 3.635, 15.13], [-0.006, 8.567, 15.152], [-0.008, 1.156, 16.784], [-0.007, 6.128, 16.784], [-1.558, 3.062, 17.015], [1.545, 3.062, 17.015], [-0.007, 9.518, 18.248], [-0.007, 4.546, 18.25], [1.543, 7.027, 19.333], [-1.564, 7.029, 19.332], [-0.009, 0.574, 20.567], [-0.011, 5.548, 20.566], [1.542, 3.641, 20.794], [-1.564, 3.642, 20.794]]}, "structure_relaxed_in_r2scan": {"lattice_angstrom": [[3.106, 4.974, 0.0], [-3.106, 4.974, 0.0], [-0.001, -0.0, 37.534]], "species": ["P", "P", "W", "W", "P", "P", "P", "P", "Al", "Al", "N", "N", "N", "N", "Al", "Al", "Al", "N", "Al", "N", "N", "N", "Al", "Al", "Al", "N", "Al", "N", "Al", "N", "Al", "N", "Al", "N", "Al", "N", "Al", "N", "Al", "N", "Al", "N", "Al", "N", "Al", "N", "Al", "N", "Al", "N", "Al", "N", "Al", "N", "Al", "N", "Al", "N", "Al", "N", "Al", "N", "Al", "N", "Al", "Al", "N", "N", "N", "Al", "N", "Al", "Al", "Al", "N", "N", "N", "N", "Al", "Al", "P", "P", "P", "P", "W", "W", "P", "P", "P", "P", "W", "W", "P", "P", "P", "P", "W", "W", "P", "P"], "cartesian_positions_angstrom": [[1.552, 6.088, -15.15], [-1.553, 6.13, -15.145], [-0.017, 3.07, -14.924], [0.016, 8.044, -14.924], [-1.554, 4.564, -13.69], [1.552, 4.486, -13.668], [-0.373, 2.122, -12.637], [0.372, 7.095, -12.637], [-0.006, 5.045, -11.363], [0.005, 0.072, -11.363], [0.038, 8.089, -11.206], [-0.039, 3.115, -11.206], [-1.553, 5.596, -10.354], [1.553, 5.546, -10.308], [-1.553, 7.473, -10.327], [1.552, 7.442, -10.226], [-1.553, 5.007, -8.554], [1.553, 3.077, -8.533], [1.553, 4.974, -8.53], [-1.553, 3.103, -8.493], [-0.0, 0.601, -7.63], [-0.0, 5.575, -7.63], [-0.004, 7.471, -7.613], [0.003, 2.497, -7.613], [-0.001, 4.989, -5.832], [0.002, 3.089, -5.828], [0.001, 0.016, -5.832], [-0.002, 8.063, -5.828], [-1.553, 2.501, -4.931], [1.553, 5.576, -4.931], [1.553, 2.501, -4.931], [-1.553, 5.576, -4.931], [1.553, 4.988, -3.138], [1.553, 3.089, -3.138], [-1.553, 4.988, -3.138], [-1.553, 3.089, -3.138], [0.0, 2.501, -2.242], [0.0, 0.602, -2.242], [0.0, 7.475, -2.242], [0.0, 5.576, -2.242], [0.0, 0.014, -0.448], [0.0, 8.062, -0.448], [0.0, 4.988, -0.448], [0.0, 3.089, -0.448], [1.553, 2.501, 0.448], [-1.553, 5.576, 0.448], [-1.553, 2.501, 0.448], [1.553, 5.576, 0.448], [-1.553, 4.988, 2.242], [-1.553, 3.089, 2.242], [1.553, 4.988, 2.242], [1.553, 3.089, 2.242], [0.0, 7.475, 3.138], [0.0, 5.576, 3.138], [0.0, 2.501, 3.138], [0.0, 0.602, 3.138], [0.0, 4.988, 4.931], [0.0, 3.089, 4.931], [0.0, 0.014, 4.931], [0.0, 8.062, 4.931], [-1.552, 2.502, 5.833], [1.551, 5.576, 5.828], [1.552, 2.502, 5.833], [-1.551, 5.576, 5.828], [1.549, 4.985, 7.614], [-1.55, 4.985, 7.614], [1.553, 3.089, 7.63], [-1.553, 3.089, 7.63], [-0.0, 0.617, 8.493], [-0.0, 7.461, 8.53], [-0.0, 5.564, 8.533], [-0.0, 2.522, 8.554], [-0.001, 9.93, 10.226], [-0.001, 4.987, 10.327], [-0.001, 8.033, 10.307], [-0.0, 3.11, 10.354], [-1.592, 5.604, 11.206], [1.591, 5.604, 11.206], [1.547, 2.56, 11.363], [-1.548, 2.56, 11.363], [1.924, 4.61, 12.637], [-1.927, 4.61, 12.637], [-0.002, 6.974, 13.668], [-0.002, 2.079, 13.69], [1.568, 5.558, 14.923], [-1.571, 5.558, 14.923], [-0.002, 3.644, 15.145], [-0.002, 8.576, 15.149], [-0.002, 1.156, 16.755], [-0.002, 6.128, 16.744], [-1.553, 3.069, 17.005], [1.55, 3.068, 17.005], [-0.003, 9.537, 18.225], [-0.001, 4.57, 18.221], [1.55, 7.05, 19.309], [-1.554, 7.056, 19.312], [-0.0, 0.581, 20.529], [-0.003, 5.554, 20.529], [1.551, 3.64, 20.79], [-1.555, 3.642, 20.779]]}}], "notes_on_the_results": {"notes": ["the search could add or remove atoms at the chemical potentials given, as if from a reservoir, and the interface energy includes what that gained; had the two crystals been their only source, with pure elements left over, the same cells would give 2.20 J/m², or less if those elements reacted in turn"]}, "run_times": ["structure search with the learned potential PET-MAD, 4 runs (100 to 102 atoms): 362 to 593 s each on 16 vCPUs (AMD EPYC).", "r²SCAN relaxation in our DFT code (100 atoms): 298 s on 16 vCPUs (Intel Xeon).", "r²SCAN single point in our DFT code (100 atoms): 226 s on 16 vCPUs (Intel Xeon)."]}